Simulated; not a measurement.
{"formula": "Pd13Te2", "space_group": "P-1", "property": "Bader charges", "method": {"name": "r²SCAN, with Bader's analysis of the density", "program": "our DFT code", "known_error": "In our tests on over 100 crystals, our DFT code's and VASP's mean charges of an element differed by 0.01 e in the median, and by about 0.3 e at most, in perchlorates, where our DFT code's match a calculation with all the electrons."}, "notes": ["A Bader charge is not an oxidation state: in a salt it's usually smaller, and in an alloy it also counts how the atoms share the space.", "Our own script averages the atoms' charges, and gives any maximum of the density on a bond between two like atoms of a non-metal or metalloid to those atoms.", "Electrons between the atoms, as in an electride, count as an atom's unless the density has a maximum there.", "The values leave out spin–orbit coupling."], "structure": {"cell": {"a": 6.242, "b": 6.271, "c": 6.944, "alpha": 68.3, "beta": 70.37, "gamma": 84.01}, "sites": [["Pd", "1a", 0, 0, 0], ["Pd", "2i", 0.0667, 0.7405, 0.3961], ["Pd", "2i", 0.195, 0.2077, 0.1926], ["Pd", "2i", 0.267, 0.9343, 0.5961], ["Pd", "2i", 0.3331, 0.6678, 0.9961], ["Pd", "2i", 0.3992, 0.396, 0.391], ["Pd", "2i", 0.4693, 0.1277, 0.8009], ["Te", "2i", 0.1642, 0.4625, 0.7614]], "relaxed_in": "r²SCAN", "starting_structure": "a calculated one from the Alexandria database"}, "values": {"mean_charges_e": {"Pd": -0.07, "Te": 0.46}, "mean_basin_volumes_Å3": {"Pd": 15.5, "Te": 18.1}}, "ground_state": {"method": "r²SCAN", "program": "our DFT code", "energy_above_hull_meV_per_atom": 19, "magnetic_order": "none"}, "run_times": {"this_property": ["Our DFT code, r²SCAN single point with Bader charges (15 atoms, 384 k-points): 57 s on 16 vCPUs (AMD EPYC)."]}}